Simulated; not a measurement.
{"formula": "Y3Mg3Ir2Ga", "space_group": "P-62m", "property": "optical response and colour of a metal", "method": {"name": "r²SCAN", "program": "dft", "known_error": "In our tests on 21 metals, its reflectance near 633 nm missed the measured one by 4 percentage points in the median, but by 19 to 28 in copper, TiN and AuAl₂, and in an earlier test by 38 in VN."}, "notes": ["The spectrum is that of independent particles, without local fields or spin–orbit coupling. The free electrons' damping isn't calculated, but taken as 0.1 eV. The transitions between bands are smeared by 0.1 eV, and their lifetimes, which would smooth peaks and dips, are left out.", "A reflectance is a flat surface's at normal incidence, and the colour is that of its mirror reflection in daylight. They and ε are means over polarisations. The film is free-standing and has that mean ε, and the sunlight is AM1.5G. The sphere is far smaller than the wavelength, and a value for a range is a mean over photon energy.", "The lowest plasmon is taken as the first energy at which ε₁ rises through zero with an ε₂ under 2, or under 5 if that zero is sharp. The strongest peak of energy loss can lie far higher. Over 8 eV ε₁ often grazes zero, so the plasmon can be many eV wide, and another zero could have counted. Its energy hasn't been tested against measurement."], "values": {"unscreened_plasma_energy_of_free_electrons_eV": 3.42, "least_unscreened_plasma_energy_over_polarisations_eV": 2.71, "polarisation_of_plasmon_and_onset": "along c", "lowest_plasmon_eV": 13.42, "interband_onset_eV": null, "reflectance_percent": {"450 nm": 58, "550 nm": 58, "633 nm": 60, "650 nm": 60}, "permittivity_at_633_nm": {"ε1": -4.7, "ε2": 24}, "interband_ε2": {"0.5 eV": 84, "0.75 eV": 50, "1 eV": 30, "1.25 eV": 24, "1.5 eV": 23, "2 eV": 23, "3 eV": 14, "5 eV": 5.2}, "plasmonic_quality_−ε1/ε2_at_633_nm": 0.2, "colour_CIELAB": {"L*": 81, "a*": 1, "b*": 0, "C*": 1}, "sunlight_absorbed_by_an_opaque_piece_percent": 39, "daylight_through_a_10_nm_film_percent": 21, "width_of_hyperbolic_range_eV": 0.0, "absorption_of_a_small_sphere_in_water_um2_per_um3": {"400 to 700 nm": 14, "700 to 1350 nm": 5.4}, "mean_interband_ε2_from_800_to_2500_nm": 38}, "structure": {"cell": {"a": 7.267, "c": 4.139}, "sites": [["Y", "3f", 0.4209, 0, 0], ["Mg", "3g", 0.7513, 0, 0.5], ["Ir", "2d", "1/3", "2/3", 0.5], ["Ga", "1a", 0, 0, 0]], "relaxed_in": "r²SCAN", "starting_structure": "a calculated one from the Open Quantum Materials Database"}, "ground_state": {"method": "r²SCAN", "program": "dft", "energy_above_hull_meV_per_atom": 59, "magnetic_order": "none"}, "notes_on_the_results": {"notes": ["The free electrons' plasma energy is 3.42 eV (2.7 across c and 4.5 along c). The plasmon is given for light polarised along c, where the crystal conducts best. That polarisation's ε₁ first rises through zero at 1.48 eV, but with an ε₂ of 10 that is too damped to count as a plasmon. The lowest zero that is sharp, or has little loss, is the plasmon at 13.42 eV.", "Up to 8 eV, the mean ε₂ of the transitions between bands has a local peak of 30 at 1.8 eV. For light polarised along c, the ε₂ of the transitions between bands is already over 1 at 0.3 eV, the lowest energy that is looked at, so no onset is given. A clear window, in which it stays under 1 just above the plasmon, is looked for only where the plasmon lies under 5 eV.", "At 633 nm, by axis, ε is −8.2 + 26i across c and 2.2 + 19i along c. Depending on the polarisation, it reflects 64% across c and 51% along c, a contrast of 13 points.", "Between 0.5 and 5 eV, a small sphere of it in water absorbs with its most prominent peak at 1.40 eV, where its cross-section for each volume is 8.4 μm² per μm³ and ε is −3.6 + 9.6i for the polarisation that absorbs most. By 5 eV that cross-section has risen further, to 102. The sphere's plasmon needs ε₁ near −3.5 and a small ε₂.", "From 1.74 eV to 2.39 eV, ε₁ is negative for one polarisation and positive for another, and that is the widest of several such stretches. But to count as hyperbolic it has to be larger in size than ε₂ in both, and no such range is 0.05 eV wide. Within that stretch it comes nearest at 1.83 eV, where ε is −6.1 + 34i across c and 3.2 + 19i along c."]}, "run_times": {"this_property": ["r²SCAN single point with independent-particle optics (9 atoms, 396 k-points, 137 bands, k·p interpolation between the k-points): 1.7 min on 4 vCPUs (Intel Xeon)."]}}